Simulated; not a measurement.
{"formula": "Ba2Cu2ThSe5", "space_group": "C2/m", "property": "large polarons", "method": {"name": "r²SCAN+rVV10, by Fröhlich's model and Feynman's solution of it, from the band masses, the Born charges and the vibrations at Γ, with the response to a field in r²SCAN", "program": "dft", "known_error": "In our tests on six simple semiconductors and halides, the electrons' coupling lay within 20% of the value that follows from measurements in five (listed by Devreese, arXiv:cond-mat/0004497) and was half of it in CuCl (whose measured phonon we took from memory), and holes, edges of d or f bands and compounds of Pb, Bi or Po weren't tested."}, "notes": ["Spin–orbit coupling is left out. Where an edge is made of the levels of Th or Se, other than s levels, it can change that carrier's mass severalfold, and the other values change with the mass.", "Masses are in electron masses, at the polar phonons' energy from each band edge, and α is the Fröhlich coupling. The model leaves out short-range forces, which can trap a carrier whatever its α.", "Here k is in the reciprocal vectors of the cell that is given.", "The remaining notes are on the crystal's structure and ground state.", "r²SCAN+rVV10 puts Cu's and Ag's filled d levels too high, so such a compound's gap is typically 0.6 to 1.1 eV too narrow, and can close."], "caution": "Some of these results are doubtful; see the notes after them.", "structure": {"cell": {"a": 14.08, "b": 4.255, "c": 9.734, "beta": 115.63}, "sites": [["Ba", "4i", 0.1753, 0, 0.6928], ["Cu", "4i", 0.4482, 0, 0.7084], ["Th", "2a", 0, 0, 0], ["Se", "2d", 0, 0.5, 0.5], ["Se", "4i", 0.149, 0, 0.3165], ["Se", "4i", 0.3807, 0, 0.0652]], "relaxed_in": "r²SCAN+rVV10", "starting_structure": "a calculated one from the Open Quantum Materials Database"}, "values": {"electron_frohlich_coupling": 1.34, "electron_polaron_binding_meV": 28, "electron_polaron_mass_m_e": 0.66, "hole_frohlich_coupling": 1.66, "hole_polaron_binding_meV": 34, "hole_polaron_mass_m_e": 1.0, "mean_longitudinal_polar_phonon_meV": 20}, "ground_state": {"method": "r²SCAN+rVV10", "program": "dft", "energy_above_hull_meV_per_atom": 0, "magnetic_order": "none"}, "notes_on_the_results": {"notes": ["ε∞ is 7.09 and ε₀ is 13.9, and 1/ε∞ − 1/ε₀, as a mean over directions, is 0.0692. The longitudinal polar modes that screen most lie between 11 and 25 meV.", "Electrons, at the zone-boundary point k = (1, 0, 0): the conductivity mass is 0.51, and α uses ⟨√m⟩² = 0.54. Summed over the polar modes, α is 1.34, and with a mean phonon of 20 meV the length √(ħ/2mω) is 18.8 Å. The polaron is bound by 27.6 meV, and its mass is 0.66.", "Holes, at Γ: the conductivity mass is 0.66, and α uses ⟨√m⟩² = 0.81. Summed over the polar modes, α is 1.66, and with a mean phonon of 20 meV the length √(ħ/2mω) is 15.3 Å. The polaron is bound by 34.1 meV, and its mass is 1.0. With the band's anisotropy, the coupling is taken to add to the polaron's mass as α = 2.13 would in a round band. By direction and band, the masses run from about 0.26 to 2.5 or more, so one mass stands for them only roughly. Another valley at the zone-boundary point k = (1, 0, 0), 0.14 eV further from the gap, is left out.", "With so narrow a calculated gap, ε∞ and a light band's mass can be far off, and the polarons' values with them."]}, "run_times": {"this_property": ["r²SCAN+rVV10 finite-difference Γ-point phonons with their ground state (10 atoms, 108 k-points): 92 s on 16 vCPUs (AMD EPYC).", "r²SCAN DFPT permittivity and Born charges with their ground state (10 atoms, 108 k-points, further k-points of its own for the field's response): 61 s on 16 vCPUs (AMD EPYC).", "r²SCAN+rVV10 single point with band energies, 2 runs (10 atoms, 108 k-points, bands at 105 k-points): 14 to 25 s each on 16 vCPUs (Intel Xeon).", "r²SCAN+rVV10 single point with band energies, 2 runs (10 atoms, 108 k-points, bands at 5 k-points): 25 to 40 s each on 4 vCPUs (Intel Xeon).", "Together these used 56 vCPU-minutes."]}}